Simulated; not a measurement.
{"formula": "CaSe", "space_group": "Fm-3m", "property": "an insulator's band gap by Slater's half-occupation idea, a semilocal stand-in for GW", "method": {"name": "the DFT-1/2 method, starting from the crystal as relaxed in r²SCAN+rVV10", "program": "VASP 6.6.1; Quantum ESPRESSO 7.5 for the free atoms' tabulated potentials", "run_in": "PBEsol-1/2", "in_general": "Ferreira, Marques and Teles's method (2008) adds to PBEsol the change in an atom's potential on losing half an electron, cut off to give the widest gap. It is self-consistent, without spin–orbit coupling. Against Tran and Blaha's measured gaps (2017), ours average 0.3 eV too wide for 32 semiconductors (at worst 1.0), and too narrow for five wide-gap oxides (0.5), seven wide-gap halides (1.0), and copper(I) oxide and halides (0.9). Quantum ESPRESSO's atomic code gives that change in the potential, and VASP the levels. Our own scripts trim the change, add it to the PAW data, choose the shells and radii, and find the band edges.", "caveats": ["Its base functional and its rule for d shells were kept here partly because the alternatives overshot measured gaps further, and this crystal may have been among those compared."]}, "values": {"band_gap_in_PBEsol-1/2_in_eV": 3.73, "excess_of_the_least_direct_gap_over_the_band_gap_in_PBEsol-1/2_in_eV": 0.75}, "structure": {"cell": {"a": 5.909}, "sites": [["Ca", "4a", 0, 0, 0], ["Se", "4b", 0.5, 0.5, 0.5]], "relaxed_in": "r²SCAN+rVV10", "starting_structure": "a measured one from the Crystallography Open Database"}, "notes_on_the_results": {"notes": ["Band gap in PBEsol-1/2, by VASP, on the structure that r²SCAN+rVV10 gave: 3.73 eV, indirect, from Γ to X. The least direct gap is 4.48 eV, at X.", "In plain PBEsol, the valence top's projection on the atoms' orbitals is 98% Se p. Half an electron was taken from Se 4p.", "The radius was scanned on a coarser k-mesh, where plain PBEsol gives a gap of 1.92 eV. With Se 4p's potential cut off at 1.66, 1.94 and 2.27 Å, the gap is 3.38, 3.69 and 3.65 eV, so 2.06 Å was taken, at the peak of a curve through those.", "With the correction, the projection is 98% Se p at the valence top, and 87% Ca d and 13% Se d at the conduction bottom.", "Band gap in r²SCAN+rVV10 itself, by our DFT code in the ground state: 2.45 eV, indirect, from Γ to X."]}, "run_times": {"this_calculation": ["VASP, PBEsol-1/2 ground state and band-edge search, with the coarser runs that choose the correction (2 atoms, 6×6×6 k-mesh): 23 s on 16 vCPUs (Intel Xeon)."]}}